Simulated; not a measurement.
{"material": "amorphous Si₅₂Al₂₅B₂₃ oxide", "family": "silicate glasses and oxynitrides", "design": {"base": "Si", "second": "B", "second_percent": 23, "third": "Al", "third_percent": 25, "fourth": null, "fourth_percent": 0, "nitrogen": 0}, "nominal_atomic_percent": {"Al": 9.06, "B": 8.33, "O": 63.77, "Si": 18.84}, "method": "One cell of this glass, which learned potentials quenched from the melt and DFT then relaxed. One cell's values scatter about the glass's. Springs kept the hot anions from pairing. So fast a quench leaves more disorder than a real glass has, and the composition may really crystallise or unmix. VASP then calculated the cells in r²SCAN+rVV10 at one k-point, without spin. A cell counts as relaxed if no force is over 0.15 eV/Å. A learned potential proposes how the ions follow a strain or a field, and directions in which it slides are pinned. That can leave one cell's modulus a fifth too high. The moduli are Voigt's averages, an upper bound. Neighbours are counted within 1.32 times the cation's usual distance to its three nearest anions, and their means are over the cations. The mean bond length averages each kind of bond's median. The formation energy is from the elements' crystals and molecules, whose runs had their own cutoff and k-meshes, with no correction. The electrons' responses are plain r²SCAN's. The spectrum is of independent electrons on a finer mesh, with the empty bands raised by HSE06's shift. Tauc's line is fitted where α is 30,000 to 200,000 per cm, and no gap is given where it ends well below the cells' lowest transitions. The index is at 633 nm, from ε∞ in a finite field, with that spectrum's dispersion.", "check_against_measurements": {"summary": "Against measurements on dense films and bulk glasses of oxides and oxynitrides, this method's mean error, and its root-mean-square error in a change, were: density 1% low and 5% (45 cases); Young's modulus 18% low and 21% (29 cases); index 1% high and 3% (34 cases); dielectric constant κ 3% low and 37% (76 cases); Tauc gap 13% low and 23% (31 cases, and 1 with no value). Over amorphous materials of all sorts, they were 1% high and 2% for 50 bond lengths, and 1% high and 13% for 53 coordination numbers. No formation energy or thermal conductivity was compared.", "properties": {"density": {"bar": "met", "least_change_taken_as_resolved": "12%"}, "Young's modulus": {"bar": "missed, with an error in a change of 21% (23% among films), against a bar of 11% and 64% for predicting no change", "least_change_taken_as_resolved": "26%"}, "refractive index": {"bar": "missed, with an error in a change of 4.1% among films, against a bar of 3.5% and 19% for predicting no change", "least_change_taken_as_resolved": "7%"}, "dielectric constant κ": {"bar": "missed, with an error in a change of 37% (45% among films), against a bar of 15% and 90% for predicting no change", "least_change_taken_as_resolved": "57%"}, "Tauc gap": {"bar": "missed, with an error in a change of 23%, against a bar of 9% and 39% for predicting no change", "least_change_taken_as_resolved": "26%"}, "mean bond length": {"bar": "missed, with an error in a change of 2.7% among films, against a bar of 2% and 22% for predicting no change", "least_change_taken_as_resolved": "4%"}, "mean coordination number": {"bar": "missed, with an error in a change of 13% (15% among films), against a bar of 10% and 69% for predicting no change", "least_change_taken_as_resolved": "17%"}}}, "atoms_in_the_cell": {"Al": 10, "B": 8, "O": 65, "Si": 19}, "density_g_per_cm3": 2.287, "youngs_modulus_gpa": 58.39, "mean_coordination": 3.757, "mean_bond_length_angstrom": 1.609, "formation_energy_ev_per_atom": -2.898, "static_dielectric_constant": 4.263, "refractive_index": 1.503, "tauc_gap_ev": 6.84, "bulk_modulus_gpa": 44.372, "shear_modulus_gpa": 22.797, "electronic_dielectric_constant": 2.232, "hse06_gap_between_levels_at_gamma_ev": 6.192, "failures": [], "structure_from_the_learned_potential": {"cubic_cell_side_angstrom": 11.202, "positions_angstrom": {"Al": [[2.431, 3.717, 5.698], [3.786, 10.459, 9.43], [5.882, 4.235, 10.224], [8.459, 4.581, 8.447], [1.587, 7.345, 2.954], [4.36, 1.241, 6.614], [4.052, 5.929, 6.866], [0.985, 1.506, 3.853], [6.215, 9.119, 0.544], [6.22, 0.391, 8.308]], "B": [[6.224, 9.367, 9.433], [8.928, 9.908, 7.219], [9.433, 4.228, 1.828], [0.785, 7.04, 9.804], [4.312, 8.331, 2.581], [1.634, 3.038, 10.626], [2.798, 7.861, 8.477], [7.361, 5.273, 0.942]], "O": [[2.1, 2.658, 4.407], [9.484, 3.011, 2.481], [3.478, 4.968, 8.122], [6.163, 1.448, 6.897], [4.079, 0.4, 5.137], [7.706, 9.464, 3.655], [4.144, 9.453, 3.331], [3.505, 8.951, 8.649], [7.938, 2.021, 0.649], [5.083, 8.26, 1.506], [8.166, 10.228, 6.13], [7.643, 6.423, 0.231], [10.0, 9.952, 2.407], [9.481, 1.796, 9.676], [6.556, 9.858, 8.269], [9.202, 10.869, 8.149], [5.745, 6.117, 6.701], [4.891, 4.673, 3.17], [10.594, 6.381, 6.574], [7.469, 3.831, 7.224], [4.778, 3.136, 9.453], [8.182, 6.272, 8.801], [2.614, 11.104, 10.445], [6.287, 4.494, 0.7], [10.38, 1.754, 7.169], [1.154, 8.809, 2.202], [0.727, 8.644, 6.868], [6.947, 1.101, 9.65], [7.127, 5.192, 4.5], [5.338, 9.994, 10.345], [10.115, 3.898, 5.635], [6.797, 8.302, 10.123], [1.69, 4.215, 0.118], [5.8, 3.163, 5.21], [10.161, 4.406, 8.212], [7.553, 7.681, 5.513], [1.213, 4.439, 6.654], [5.302, 6.995, 4.384], [0.374, 0.37, 9.134], [8.263, 0.656, 2.832], [6.856, 2.864, 2.913], [0.314, 10.644, 0.421], [10.451, 4.598, 1.029], [5.715, 9.603, 5.418], [10.966, 7.43, 9.008], [2.166, 2.934, 9.36], [5.744, 5.876, 9.644], [10.684, 1.461, 4.628], [7.582, 9.916, 1.143], [1.112, 0.177, 2.805], [1.202, 5.832, 2.243], [8.275, 4.943, 1.921], [2.997, 9.381, 5.662], [2.876, 7.284, 7.111], [1.552, 7.361, 4.691], [9.384, 8.643, 7.35], [3.442, 5.282, 5.212], [2.092, 7.215, 9.417], [3.427, 2.714, 6.991], [1.071, 1.934, 11.192], [8.277, 2.045, 5.484], [7.638, 3.659, 9.812], [0.519, 6.529, 11.017], [4.411, 0.338, 8.178], [3.465, 7.112, 2.865]], "Si": [[7.286, 9.252, 5.181], [4.191, 5.948, 3.858], [7.008, 2.705, 6.227], [8.128, 2.131, 2.245], [0.363, 10.194, 1.987], [1.977, 8.187, 5.964], [8.011, 2.103, 10.259], [10.185, 0.905, 8.516], [0.692, 5.287, 0.83], [8.425, 10.292, 2.465], [3.474, 3.45, 8.566], [6.538, 6.457, 5.353], [7.113, 6.658, 9.905], [10.686, 7.729, 7.45], [4.249, 10.028, 4.866], [9.875, 2.292, 5.71], [10.856, 4.771, 6.806], [1.106, 0.402, 10.597], [6.22, 3.979, 3.85]]}}, "structure_relaxed_by_dft": {"cubic_cell_side_angstrom": 11.19, "positions_angstrom": {"Al": [[2.433, 3.711, 5.688], [3.78, 10.45, 9.424], [5.878, 4.231, 10.21], [8.459, 4.578, 8.445], [1.579, 7.329, 2.954], [4.359, 1.242, 6.605], [4.044, 5.922, 6.858], [0.999, 1.489, 3.842], [6.202, 9.102, 0.531], [6.212, 0.401, 8.309]], "B": [[6.227, 9.363, 9.409], [8.905, 9.916, 7.201], [9.428, 4.214, 1.847], [0.771, 7.035, 9.811], [4.299, 8.324, 2.573], [1.63, 3.03, 10.618], [2.794, 7.845, 8.478], [7.349, 5.272, 0.949]], "O": [[2.099, 2.653, 4.398], [9.473, 3.005, 2.521], [3.483, 4.969, 8.125], [6.161, 1.45, 6.898], [4.079, 0.408, 5.127], [7.676, 9.43, 3.628], [4.121, 9.44, 3.327], [3.502, 8.936, 8.66], [7.963, 2.035, 0.656], [5.078, 8.25, 1.5], [8.153, 10.223, 6.098], [7.628, 6.43, 0.243], [9.983, 9.928, 2.403], [9.48, 1.807, 9.658], [6.564, 9.859, 8.248], [9.166, 10.892, 8.122], [5.736, 6.109, 6.692], [4.881, 4.664, 3.161], [10.586, 6.384, 6.587], [7.472, 3.823, 7.226], [4.787, 3.127, 9.434], [8.192, 6.271, 8.795], [2.609, 11.097, 10.437], [6.269, 4.498, 0.702], [10.383, 1.765, 7.153], [1.146, 8.782, 2.186], [0.728, 8.648, 6.876], [6.942, 1.113, 9.646], [7.123, 5.185, 4.487], [5.334, 9.99, 10.326], [10.112, 3.907, 5.62], [6.786, 8.294, 10.103], [1.69, 4.208, 0.116], [5.794, 3.164, 5.21], [10.16, 4.395, 8.207], [7.551, 7.671, 5.51], [1.225, 4.44, 6.65], [5.301, 6.986, 4.37], [0.37, 0.359, 9.113], [8.238, 0.638, 2.828], [6.844, 2.854, 2.909], [0.297, 10.619, 0.41], [10.445, 4.568, 1.039], [5.7, 9.578, 5.413], [10.94, 7.448, 9.021], [2.174, 2.923, 9.352], [5.751, 5.872, 9.627], [10.688, 1.461, 4.614], [7.576, 9.898, 1.116], [1.108, 0.161, 2.798], [1.202, 5.806, 2.26], [8.268, 4.935, 1.923], [2.989, 9.382, 5.665], [2.878, 7.277, 7.103], [1.555, 7.358, 4.69], [9.368, 8.655, 7.351], [3.439, 5.274, 5.207], [2.076, 7.195, 9.405], [3.429, 2.717, 6.982], [1.052, 1.926, 11.174], [8.276, 2.053, 5.469], [7.636, 3.667, 9.812], [0.505, 6.514, 11.022], [4.404, 0.337, 8.166], [3.455, 7.101, 2.859]], "Si": [[7.272, 9.238, 5.162], [4.183, 5.942, 3.848], [7.006, 2.701, 6.222], [8.124, 2.118, 2.257], [0.355, 10.168, 1.979], [1.973, 8.185, 5.967], [8.015, 2.109, 10.255], [10.175, 0.913, 8.497], [0.691, 5.269, 0.841], [8.408, 10.265, 2.45], [3.475, 3.447, 8.557], [6.534, 6.449, 5.345], [7.119, 6.659, 9.895], [10.666, 7.739, 7.46], [4.241, 10.02, 4.857], [9.877, 2.298, 5.691], [10.854, 4.772, 6.802], [1.094, 0.394, 10.583], [6.209, 3.972, 3.843]]}}, "run_times": ["melt and quench on the learned potential PET-MAD-S 1.6 (with VASP's single points, to correct its pressure), 6 runs (97 to 102 atoms): 2,807 to 11,111 s each on 4 vCPUs (AMD EPYC, Intel Xeon).", "r²SCAN+rVV10 relaxation in VASP, 6 runs (97 to 102 atoms): 293 to 377 s each on 16 vCPUs (AMD EPYC, Intel Xeon).", "r²SCAN response to a field in VASP, 4 runs (97 to 102 atoms): 1,174 to 1,611 s each on 16 vCPUs (AMD EPYC).", "r²SCAN response to a field in VASP (again, by damped steps, as the Born charges had missed their sum rule) (102 atoms): 1,101 s on 16 vCPUs (Intel Xeon).", "r²SCAN+rVV10 force constants in VASP, 4 runs (97 to 102 atoms): 395 to 648 s each on 16 vCPUs (AMD EPYC, Intel Xeon).", "r²SCAN+rVV10 elastic constants in VASP, 6 runs (97 to 102 atoms): 654 to 1,383 s each on 16 vCPUs (AMD EPYC, Intel Xeon).", "HSE06 levels in VASP, 4 runs (97 to 102 atoms): 77 to 162 s each on 16 vCPUs (AMD EPYC, Intel Xeon).", "r²SCAN optical spectrum in VASP, 4 runs (97 to 102 atoms): 360 to 574 s each on 16 vCPUs (AMD EPYC, Intel Xeon)."]}